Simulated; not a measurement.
{"formula": "CsZn2HP2O8", "space_group": "Cmce", "property": "refractive index and optical absorption", "method": {"name": "r²SCAN by independent particles, moved to HSE06's gap, without excitons, local fields, phonons or spin–orbit coupling", "program": "dft", "known_error": "In our tests on 54 crystals with direct gaps over 1.2 eV, it missed the refractive index measured below the gap by 3% on average, while Abbe numbers were about a quarter too high, and absorption near the edge was often only half the measured."}, "notes": ["The onsets share the error of HSE06's gap. In our tests on 19 crystals other than halides to which it gave over 6 eV, HSE06 missed the measured gap, mostly an edge of absorption, by 0.65 eV on average, and was usually too narrow.", "The remaining notes are on the crystal's structure and ground state.", "The gap in r²SCAN is typically 20 to 30% too narrow, by our tests."], "values": {"refractive_index_at_long_wavelengths": 1.58, "electronic_permittivity": 2.49, "refractive_index_at_589_nm": 1.59, "refractive_index_at_589_nm_by_polarisation": {"along a": 1.59, "along b": 1.59, "along c": 1.58}, "birefringence_at_long_wavelengths": 0.007, "birefringence_at_589_nm": 0.008, "abbe_number": 73, "onset_of_direct_absorption_at_1_per_μm_eV": 6.93, "onset_above_band_gap_eV": 0.89, "onset_of_direct_absorption_at_10_per_μm_eV": 7.42, "direct_absorption_at_589_nm_per_μm": 0, "efficiency_of_an_ideal_solar_cell_0.5_μm_thick_by_direct_absorption_percent": 0.0}, "structure": {"cell": {"a": 6.572, "b": 15.94, "c": 7.806}, "sites": [["Cs", "4a", 0, 0, 0], ["Zn", "8e", 0.25, 0.2325, 0.25], ["H", "4b", 0.5, 0, 0], ["P", "8f", 0, 0.1426, 0.5416], ["O", "8f", 0, 0.0522, 0.611], ["O", "8f", 0, 0.203, 0.7016], ["O", "16g", 0.1946, 0.1585, 0.4397]], "relaxed_in": "r²SCAN", "starting_structure": "a calculated one from the Materials Project"}, "ground_state": {"method": "r²SCAN", "program": "dft", "energy_above_hull_meV_per_atom": 0, "magnetic_order": "none"}, "notes_on_the_results": {"notes": ["Every transition is moved up by 1.32 eV, which makes the least direct gap 6.03 eV, as in HSE06. That is also its band gap.", "The transition across r²SCAN's least direct gap, at Γ, is forbidden or nearly so: its Kane energy 2|p|²/m is under 0.01 eV. The first transition at that point whose mean Kane energy is 1 eV or more lies 1.04 eV higher.", "Direct absorption that is under 1 per μm, but can still matter in a thick piece, begins at the least direct gap of 6.03 eV.", "Some polarisation reaches 1 per μm at 6.77 eV, and at 6.99 eV all of them do, a spread of 0.22 eV. By axis, it is first reached at 6.77 eV along a, 6.93 eV along b and 6.99 eV along c."]}, "run_times": {"this_property": ["HSE06 single point with band energies (28 atoms, 3×3×3 k-mesh, bands at 6 k-points): 44 s on 16 vCPUs (AMD EPYC).", "r²SCAN single point with independent-particle optics, 2 runs (28 atoms, 48 k-points): 25 s (1 k-point for the optics, 54 empty bands) and 7.5 min (87 empty bands) on 4 vCPUs (AMD EPYC).", "Together these used 44 vCPU-minutes."]}}